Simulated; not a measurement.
{"material": "HfO2 with Ti on 12.5% of the cation sites, stress-free", "wanted": "its permittivity, stiffness and piezoelectric constants", "series": ["Fluorite oxides with 4 Ti on cation sites, in a cell of 32 formula units, stress-free: the host changes", "HfO2 with 4 X on cation sites, in a cell of 32 formula units, stress-free: the element X changes", "HfO2 with n Ti on cation sites, in a cell of 32 formula units, stress-free: the number n changes"], "method": "Plane-wave PAW DFT in our DFT code, at 0 K, in a neutral periodic cell of 32 formula units, Hf28Ti4O64, with a smooth cutoff centred at 570 eV (510 in HSE06). Structures were searched with the learned potential PET-MAD, and relaxed on the forces of r²SCAN+rVV10. The cations are in one fixed quasi-random arrangement. The search for the tetragonal phase leans against forms in which Hf and Zr lose their eighth bond, so such a form can lie lower. The cell's edges are relaxed and its angles held, but for the monoclinic one. Values in r²SCAN, PBEsol, LDA and HSE06 are each relaxed again in that functional, on its own lattice. Gaps are between the last filled and the first empty level on four k-points that include Γ, after a search for lower electronic states. Optical permittivities and Born charges are by perturbation theory, on k-points that our DFT code refines. The ions' harmonic response, the stiffness and the Berry phases are by finite differences on the k-point (¼, ¼, ¼), and in HSE06 on those four points.", "definitions": "Permittivities are relative and at fixed strain, stiffnesses are at fixed field, and piezoelectric constants are the proper ones. All are those of one domain, with no part from moving walls, hopping defects or a change of phase. Axes 1, 2 and 3 are x, y and z, which lie along or near each cell's a, b and c. In the polar phase a is the long axis, and c points along the polarisation as counted from the fluorite structure. The tetragonal phase has a cell like the fluorite's, and its fourfold axis is that of its largest shift, which is usually a. d33f is along c, with the plane across it clamped. A mean is a third of the trace. The effective polar frequency is that at which one vibration with all the Born charges' strength would give the ions' part of the permittivity. The shifts are means along axis 3, for a field or a strain along it, and linearity is tested only there. Coordinations are Hoppe's effective ones.", "known_errors": ["Mean errors of r²SCAN+rVV10 against measurements at room temperature, with marks that were set beforehand: monoclinic and polar fluorites' static permittivity, 17% on 4 values (mark 25%); bulk yttria-stabilised zirconia's static permittivity, 21% on 4 values (mark 20%) and 44% on 1 change with doping, which misses; doped tetragonal and cubic films' static permittivity, 41% on 6 values (mark 25%), which misses; yttria-stabilised zirconia's optical permittivity, 9% on 1 value (mark 10%).", "For HfO2 and its alloys alone, the sizes were off by these amounts: static permittivity −31 to +145% (8 values).", "For ZrO2 and its alloys alone, the sizes were off by these amounts: static permittivity −11 to +27% (6 values); optical permittivity +9% (1 value).", "Laboratories differ by up to about half on these permittivities. Stiffnesses, piezoelectric constants, strained films and uncompensated vacancies weren't checked against measurements.", "Against denser k-meshes, in one or two doped cells, the semilocal permittivities, stiffnesses and e33 moved by 0.2% at most, and the shears' e by under 2%, but the one k-point splits tetragonal HfO2's two equal principal values by up to 6%.", "In 16 polar cells VASP, along our DFT code's patterns of shifts, differed on average by 2.9% in the ions' part of ε33, 3.7% in e33 and 0.6% in C33.", "In 3 doped hafnias, the standard deviation between two or three quasi-random arrangements was 0 to 2% in the monoclinic phase's mean static permittivity, 1 to 5% in the polar one's, 18 to 39% in the tetragonal one's and 7 to 43% in e33.", "In 5 doped zirconias, the standard deviation between two or three quasi-random arrangements was 0 to 1% in the monoclinic phase's mean static permittivity, 1 to 10% in the polar one's, 2 to 7% in the tetragonal one's and 3 to 32% in e33."], "doubts": ["Some of these results are doubtful; see the notes after them."], "phases": {"polar orthorhombic (Pca2₁)": {"mean_static_permittivity": {"r²SCAN+rVV10": 25.2, "r²SCAN": 27.0, "PBEsol": 26.8, "LDA": 24.5, "HSE06": 28.0}, "static_permittivity_11_22_33": {"r²SCAN+rVV10": [21.9, 27.5, 26.3], "r²SCAN": [22.4, 29.6, 29.0], "PBEsol": [23.5, 29.8, 27.2], "LDA": [22.0, 27.4, 24.0], "HSE06": [22.0, 30.6, 31.4]}, "mean_optical_permittivity": {"r²SCAN+rVV10": 5.01, "r²SCAN": 4.97, "PBEsol": 5.45, "LDA": 5.48, "HSE06": 4.59}, "e33_C_per_m2": {"r²SCAN+rVV10": -1.84, "r²SCAN": -2.1, "PBEsol": -1.74, "LDA": -1.57, "HSE06": -2.56}, "e31_C_per_m2": {"r²SCAN+rVV10": -2.96, "r²SCAN": -4.0, "PBEsol": -2.84, "LDA": -1.89, "HSE06": -4.9}, "e32_C_per_m2": {"r²SCAN+rVV10": -2.08, "r²SCAN": -2.46, "PBEsol": -1.99, "LDA": -1.64, "HSE06": -2.79}, "e15_C_per_m2": {"r²SCAN+rVV10": -0.51, "r²SCAN": -0.63, "PBEsol": -0.51, "LDA": -0.33, "HSE06": -0.74}, "e24_C_per_m2": {"r²SCAN+rVV10": 0.69, "r²SCAN": 0.58, "PBEsol": 0.75, "LDA": 0.82, "HSE06": 0.41}, "d33_pm_per_V": {"r²SCAN+rVV10": -2.6, "r²SCAN": -3.1, "PBEsol": -2.4, "LDA": -2.3, "HSE06": -4.9}, "d31_pm_per_V": {"r²SCAN+rVV10": -7.7, "r²SCAN": -14.7, "PBEsol": -7.6, "LDA": -3.3, "HSE06": -24.6}, "d32_pm_per_V": {"r²SCAN+rVV10": -2.1, "r²SCAN": -2.3, "PBEsol": -2.1, "LDA": -2.0, "HSE06": -2.1}, "d15_pm_per_V": {"r²SCAN+rVV10": -6.0, "r²SCAN": -8.6, "PBEsol": -6.6, "LDA": -3.6, "HSE06": -12.6}, "d24_pm_per_V": {"r²SCAN+rVV10": 7.3, "r²SCAN": 6.0, "PBEsol": 8.6, "LDA": 9.0, "HSE06": 5.0}, "d33f_pm_per_V": {"r²SCAN+rVV10": -4.8, "r²SCAN": -5.69, "PBEsol": -4.78, "LDA": -3.99, "HSE06": -6.94}, "C11_C22_C33_GPa": {"r²SCAN+rVV10": [337, 402, 391], "r²SCAN": [262, 388, 382], "PBEsol": [325, 384, 373], "LDA": [402, 412, 396], "HSE06": [196, 381, 375]}, "C23_C13_C12_GPa": {"r²SCAN+rVV10": [121, 83, 123], "r²SCAN": [109, 52, 88], "PBEsol": [118, 85, 121], "LDA": [135, 119, 158], "HSE06": [101, 24, 63]}, "C44_C55_C66_GPa": {"r²SCAN+rVV10": [92, 87, 133], "r²SCAN": [88, 74, 124], "PBEsol": [85, 80, 126], "LDA": [91, 95, 139], "HSE06": [90, 61, 117]}, "Hill_bulk_and_shear_moduli_GPa": {"r²SCAN+rVV10": [196, 113], "r²SCAN": [164, 106], "PBEsol": [191, 106], "LDA": [225, 116], "HSE06": [137, 99]}, "gap_eV": {"r²SCAN+rVV10": 3.3, "r²SCAN": 3.3, "PBEsol": 2.92, "LDA": 2.95, "HSE06": 4.7}, "lattice_constants_A": {"r²SCAN+rVV10": [5.212, 4.978, 5.017], "r²SCAN": [5.239, 4.99, 5.034], "PBEsol": [5.208, 4.977, 5.014], "LDA": [5.156, 4.937, 4.968], "HSE06": [5.256, 4.992, 5.039]}, "what_explains_them_in_r²SCAN+rVV10": {"volume_per_cation_site_A3": 32.54, "density_g_per_cm3": 9.909, "by_element": {"Ti": {"coordination": 6.1, "bond_A": 2.022, "bader_charge_e": 2.36, "mean_born_charge_e": 5.23, "shift_against_O_pm_per_MV_per_cm": 1.13, "shift_against_O_pm_per_percent_of_strain": -1.46}, "Hf": {"coordination": 6.8, "bond_A": 2.126, "bader_charge_e": 2.73, "mean_born_charge_e": 5.26, "shift_against_O_pm_per_MV_per_cm": 0.79, "shift_against_O_pm_per_percent_of_strain": -1.18}, "O": {"coordination": 3.4, "bond_A": 2.11, "bader_charge_e": -1.34, "mean_born_charge_e": -2.63}}, "largest_shear_stress_that_the_held_shape_leaves_GPa": 0.5, "anions'_mean_polar_shift_A": 0.281, "effective_polar_frequency_per_cm": 292, "ions'_part_of_the_permittivity_33": {"linear": 21.4, "between fields of ±1 MV/cm": 21.4}, "with_the_ions_clamped": {"e33_C_per_m2": 0.65, "C33_GPa": 456}, "ions'_part_of_e33_C_per_m2": {"linear": -2.48, "between strains of ±0.5%": -2.49}}}, "tetragonal (P4₂/nmc)": {"mean_static_permittivity": {"r²SCAN+rVV10": 49.9, "r²SCAN": 46.3, "PBEsol": 48.9, "LDA": 35.1, "HSE06": 40.9}, "static_permittivity's_principal_values": {"r²SCAN+rVV10": [18.8, 56.2, 74.8], "r²SCAN": [19.2, 44.4, 75.4], "PBEsol": [20.1, 46.1, 80.4], "LDA": [19.0, 40.2, 46.2], "HSE06": [19.8, 40.8, 62.0]}, "mean_optical_permittivity": {"r²SCAN+rVV10": 4.91, "r²SCAN": 4.87, "PBEsol": 5.34, "LDA": 5.39, "HSE06": 4.54}, "gap_eV": {"r²SCAN+rVV10": 3.57, "r²SCAN": 3.57, "PBEsol": 3.12, "LDA": 2.98, "HSE06": 4.96}, "lattice_constants_A": {"r²SCAN+rVV10": [5.207, 5.019, 5.041], "r²SCAN": [5.244, 5.049, 5.037], "PBEsol": [5.203, 5.031, 5.032], "LDA": [5.126, 4.983, 4.997], "HSE06": [5.245, 5.053, 5.033]}, "share_of_Hf_and_Zr_with_eight_bonds_of_those_that_vacancies_allow": {"r²SCAN+rVV10": 0.54, "r²SCAN": 0.36, "PBEsol": 0.5, "LDA": 0.5, "HSE06": 0.32}, "no_value": {"r²SCAN+rVV10": "It's unstable against some strain, so nothing that rests on its stiffness is given."}, "what_explains_them_in_r²SCAN+rVV10": {"volume_per_cation_site_A3": 32.93, "density_g_per_cm3": 9.792, "by_element": {"Ti": {"coordination": 4.8, "bond_A": 1.911, "bader_charge_e": 2.34, "mean_born_charge_e": 5.24, "shift_against_O_pm_per_MV_per_cm": 14.37}, "Hf": {"coordination": 6.4, "bond_A": 2.122, "bader_charge_e": 2.74, "mean_born_charge_e": 5.29, "shift_against_O_pm_per_MV_per_cm": 14.52}, "O": {"coordination": 3.1, "bond_A": 2.09, "bader_charge_e": -1.34, "mean_born_charge_e": -2.64}}, "largest_shear_stress_that_the_held_shape_leaves_GPa": 1.4, "anions'_mean_tetragonal_shift_along_a_b_c_A": [0.33, 0.01, 0.04], "effective_polar_frequency_per_cm": 196, "ions'_part_of_the_permittivity_33": {"linear": 53.5, "between fields of ±1 MV/cm": 328.1}}}, "monoclinic (P2₁/c)": {"mean_static_permittivity": {"r²SCAN+rVV10": 19.8, "r²SCAN": 20.1, "PBEsol": 20.6, "LDA": 19.6, "HSE06": 19.6}, "static_permittivity's_principal_values": {"r²SCAN+rVV10": [15.4, 21.0, 22.9], "r²SCAN": [15.7, 21.2, 23.5], "PBEsol": [16.1, 21.6, 24.0], "LDA": [15.3, 20.7, 22.8], "HSE06": [15.5, 20.5, 22.8]}, "mean_optical_permittivity": {"r²SCAN+rVV10": 4.84, "r²SCAN": 4.8, "PBEsol": 5.24, "LDA": 5.28, "HSE06": 4.46}, "Hill_bulk_and_shear_moduli_GPa": {"r²SCAN+rVV10": [187, 101]}, "gap_eV": {"r²SCAN+rVV10": 3.32, "r²SCAN": 3.29, "PBEsol": 2.93, "LDA": 2.96, "HSE06": 4.65}, "lattice_constants_A": {"r²SCAN+rVV10": [5.238, 5.053, 5.149], "r²SCAN": [5.272, 5.076, 5.148], "PBEsol": [5.247, 5.059, 5.143], "LDA": [5.188, 5.01, 5.108], "HSE06": [5.279, 5.087, 5.139]}, "what_explains_them_in_r²SCAN+rVV10": {"angles_deg": [90.0, 90.0, 99.3], "volume_per_cation_site_A3": 33.62, "density_g_per_cm3": 9.589, "by_element": {"Ti": {"coordination": 6.0, "bond_A": 2.017, "bader_charge_e": 2.35, "mean_born_charge_e": 5.11, "shift_against_O_pm_per_MV_per_cm": 0.87}, "Hf": {"coordination": 6.7, "bond_A": 2.121, "bader_charge_e": 2.72, "mean_born_charge_e": 5.19, "shift_against_O_pm_per_MV_per_cm": 0.52}, "O": {"coordination": 3.4, "bond_A": 2.108, "bader_charge_e": -1.34, "mean_born_charge_e": -2.59}}, "effective_polar_frequency_per_cm": 335, "ions'_part_of_the_permittivity_33": {"linear": 16.1, "between fields of ±1 MV/cm": 16.1}}}}, "changes": {"from": "HfO2, stress-free", "the polar phase's mean static permittivity": {"r²SCAN+rVV10": 4.3, "r²SCAN": 5.4, "PBEsol": 4.5, "LDA": 3.4, "HSE06": 7.2, "methods_agree_on_the_sign": "yes"}, "the polar phase's e33, in C/m²": {"r²SCAN+rVV10": -0.44, "r²SCAN": -0.83, "PBEsol": -0.4, "LDA": -0.1, "HSE06": -1.26, "methods_agree_on_the_sign": "yes"}, "the polar phase's d33 with its plane clamped, in pm/V": {"r²SCAN+rVV10": -1.38, "r²SCAN": -2.59, "PBEsol": -1.36, "LDA": -0.35, "HSE06": -3.83, "methods_agree_on_the_sign": "yes"}, "the tetragonal phase's mean static permittivity": {"r²SCAN+rVV10": -29.7, "r²SCAN": -75.8, "PBEsol": -36.5, "LDA": -21.1, "HSE06": -40.4, "methods_agree_on_the_sign": "yes"}, "the monoclinic phase's mean static permittivity": {"r²SCAN+rVV10": 2.5, "r²SCAN": 2.5, "PBEsol": 2.4, "LDA": 2.1, "HSE06": 2.6, "methods_agree_on_the_sign": "yes"}}, "r²SCAN+rVV10_structure_of_the_polar_phase": {"cell_A": [[10.424, 0.0, 0.0], [0.0, 9.955, 0.0], [0.0, 0.0, 10.033]], "fractional_positions": {"Ti": "0.9801 0.9952 0.9983; 0.7688 0.4921 0.7488; 0.4782 0.4957 0.4951; 0.5180 0.2583 0.2556", "Hf": "0.9830 0.9912 0.5005; 0.0155 0.7602 0.7528; 0.0163 0.7600 0.2481; 0.9816 0.4898 0.9970; 0.9843 0.4920 0.5024; 0.0146 0.2576 0.7495; 0.0150 0.2585 0.2508; 0.7658 0.9893 0.7509; 0.7659 0.9948 0.2469; 0.7363 0.7566 0.9989; 0.7349 0.7548 0.4982; 0.7647 0.4900 0.2522; 0.7310 0.2595 0.0028; 0.7327 0.2631 0.5037; 0.4866 0.9924 0.9980; 0.4859 0.9926 0.5003; 0.5145 0.7524 0.7474; 0.5167 0.7584 0.2494; 0.4843 0.4867 0.0053; 0.5194 0.2628 0.7508; 0.2664 0.9911 0.7515; 0.2661 0.9924 0.2468; 0.2333 0.7590 0.0013; 0.2340 0.7592 0.4986; 0.2680 0.4914 0.7491; 0.2671 0.4876 0.2513; 0.2343 0.2555 0.9986; 0.2370 0.2599 0.4993", "O": "0.8663 0.8531 0.8738; 0.8832 0.8533 0.6236; 0.8651 0.8549 0.3724; 0.8881 0.8599 0.1197; 0.9315 0.5863 0.8153; 0.8143 0.5867 0.5741; 0.9332 0.5903 0.3218; 0.8162 0.5883 0.0722; 0.8606 0.3579 0.8709; 0.8851 0.3560 0.6254; 0.8662 0.3547 0.3752; 0.8826 0.3517 0.1234; 0.9352 0.0864 0.8249; 0.8163 0.0909 0.5727; 0.9318 0.0903 0.3203; 0.8189 0.0862 0.0635; 0.6161 0.8859 0.8722; 0.6334 0.8887 0.6226; 0.6166 0.8979 0.3722; 0.6361 0.8930 0.1224; 0.6877 0.6477 0.8116; 0.5613 0.6493 0.5603; 0.6846 0.6615 0.3168; 0.5669 0.6588 0.0683; 0.6167 0.3936 0.8807; 0.6433 0.3966 0.6355; 0.6080 0.3956 0.3831; 0.6305 0.3934 0.1327; 0.6814 0.1551 0.8258; 0.5690 0.1601 0.5726; 0.6811 0.1679 0.3154; 0.5654 0.1602 0.0784; 0.3663 0.8527 0.8735; 0.3845 0.8527 0.6232; 0.3678 0.8604 0.3731; 0.3860 0.8549 0.1235; 0.4340 0.5871 0.8220; 0.3181 0.5872 0.5651; 0.4344 0.5889 0.3252; 0.3161 0.5865 0.0716; 0.3662 0.3529 0.8758; 0.3912 0.3615 0.6215; 0.3689 0.3560 0.3760; 0.3866 0.3472 0.1307; 0.4357 0.0889 0.8177; 0.3175 0.0892 0.5679; 0.4376 0.1019 0.3161; 0.3149 0.0849 0.0635; 0.1121 0.8990 0.8810; 0.1333 0.8955 0.6270; 0.1167 0.8961 0.3756; 0.1349 0.8932 0.1267; 0.1839 0.6617 0.8182; 0.0673 0.6615 0.5695; 0.1853 0.6611 0.3174; 0.0655 0.6580 0.0675; 0.1155 0.3939 0.8742; 0.1359 0.3943 0.6248; 0.1164 0.3952 0.3750; 0.1328 0.3886 0.1240; 0.1855 0.1624 0.8151; 0.0662 0.1611 0.5674; 0.1845 0.1619 0.3159; 0.0621 0.1477 0.0644"}}, "notes_on_the_results": {"doubts": ["The methods disagree widely on the polar phase's e33, in C/m²: from -2.56 to -1.57.", "In every method the tetragonal cell has distorted with the cell's own period, and only 32 to 54% of the Hf and Zr that could have eight bonds keep them. That can halve its permittivity.", "In r²SCAN+rVV10 the tetragonal cell would deform if it were wholly free, so its permittivity is only that of a held cell. The other methods weren't tested for that.", "The tetragonal phase's ions don't respond linearly to fields of ±1 MV/cm in r²SCAN+rVV10, so its linear values may hold only for much smaller ones.", "The tetragonal phase's atoms moved further after its cell was relaxed, which leaves a stress of 0.5 GPa in r²SCAN+rVV10."]}, "run_times": ["one phase's search with PET-MAD, and its r²SCAN+rVV10 relaxations in our DFT code, 6 runs (96 atoms): 248 to 1,332 s each on 4 vCPUs (AMD EPYC).", "r²SCAN+rVV10 relaxations and responses to fields and strains, for 3 phases, in our DFT code (96 atoms): 3,176 s on 16 vCPUs (AMD EPYC).", "the phases relaxed again in r²SCAN, in our DFT code, with steps from PET-MAD (96 atoms): 322 s on 4 vCPUs (AMD EPYC).", "r²SCAN relaxations and responses to fields and strains, for 3 phases, in our DFT code (96 atoms): 2,943 s on 8 vCPUs (AMD EPYC).", "the phases relaxed again in PBEsol, in our DFT code, with steps from PET-MAD (96 atoms): 201 s on 4 vCPUs (AMD EPYC).", "PBEsol relaxations and responses to fields and strains, for 3 phases, in our DFT code (96 atoms): 2,268 s on 8 vCPUs (AMD EPYC).", "the phases relaxed again in LDA, in our DFT code, with steps from PET-MAD (96 atoms): 394 s on 4 vCPUs (AMD EPYC).", "LDA relaxations and responses to fields and strains, for 3 phases, in our DFT code (96 atoms): 2,150 s on 8 vCPUs (AMD EPYC).", "HSE06 relaxations and responses to fields and strains, for 3 phases, in our DFT code (96 atoms): 525 s on one H100."]}